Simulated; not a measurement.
{"step": "SiH3N(CH3)2* → SiH2N(CH3)2* + H*", "covered_by": "Co*, 24 in the cell, or 20.5 a nm²", "face": "CoSi(100)", "about": "Part of a network of reactions for the thermal atomic layer deposition of CoSi on itself. The slab was cut from the crystal at rev-vdW-DF2's lattice (a = 4.419 Å), and is 7.5 Å thick, with its lowest 50% of atoms held and Co and Si outermost. In rev-vdW-DF2 it had the lowest surface energy, by only 1 to 3%, of 29 endings of 6 low-index faces that aren't polar, each in its smallest cell, at chemical potentials midway between those of the film's equilibria with its two neighbouring solids. In rev-vdW-DF2's tests of this slab with Cl, CO and an adatom, a finer k-mesh than the energies' moved an energy of adsorption by up to 0.008 eV (0.5%), a wider cell (where the site was the same) by 0.005 eV (0.3%), and more held layers by 0.01 eV (0.7%), where the percentages are of those energies' mean size. The clean slab has no moment in rev-vdW-DF2, but r²SCAN+rVV10 has a magnetic state that is 20 meV an atom lower, which isn't used.", "method": "Plane-wave PAW DFT in our DFT code. rev-vdW-DF2 made the structures and vibrations, from starts that learned potentials proposed, and r²SCAN+rVV10, optB88-vdW and RPBE are single points on those structures. optB88-vdW is close kin to rev-vdW-DF2, so their agreement shows little. RPBE has no dispersion, so it binds large fragments too weakly, to the slab and to each other. A star marks what is adsorbed. Energies are electronic, with no zero-point energy unless they say so. PET-MAD ran with D3 dispersion. The slab is Co48Si48, with its lowest 48 atoms held, in a cell of 1.17 nm² by 27.5 Å, with a dipole correction. Its k-mesh is 2×2 shifted for structures and 3×3 for energies, which are extrapolated from a Gaussian smearing of 0.2 eV. Each energy had a search for lower electronic states. rev-vdW-DF2's also tested for a magnet, and the other methods have spin only where it found one. In a bond or a structure the slab's atoms are marked (s) and the layer's (l), and z is from the slab's highest atom under the layer alone. Atoms count as bonded within 1.22 times the sum of their covalent radii plus 0.1 Å, and hollows of different stacking aren't told apart. Wavenumbers are with the slab held still, so by the reduced mass the stretch of a bond to one of its atoms is too low, by up to about half where that atom is much the lighter. The layer is held still too, so the stretch of a heavy atom's bond to one of its light atoms can be several times too low. The layer serves as the surface. Its atoms stay near their places in the lowest arrangement found in which all touch the slab, and none of the slab's moves by over about 1.8 Å. Each energy is taken against that layer alone. Whatever the equation names is added to the whole layer. Whether such a layer would form, or last at a process's temperature, isn't tested here. Each reactant and product is at its lowest found, in a cell of its own with the whole layer.", "the_layer_alone_in_rev-vdW-DF2": {"copies_by_their_bonds": {"Co to 1 Co and 1 Si": 12, "Co to 2 Co and 3 Si": 6, "Co to 3 Co and 2 Si": 6}, "contacts_of_bonding_length_between_copies": {"Co–Co": 72}}, "search": "The learned potential PET-MAD began 18 scans and 40 guesses with the bonds half made, and refined the lowest. DFT tried 3 of its lowest paths, and a lower one may exist. Moves between sites are taken to be faster than the step.", "known_errors": ["Against 15 barriers of small molecules on Ru, Rh, Ir and NiAl, derived from measurements (three are those of functionals that match molecular beams, one of them RPBE), the mean absolute error was 0.41 eV (46% of the mean size) in rev-vdW-DF2, 0.50 (55%) in r²SCAN+rVV10, 0.35 (39%) in optB88-vdW and 0.16 (18%) in RPBE. On average rev-vdW-DF2 put the 7 from the gas 0.56 eV (77%) too low, the 5 splittings on the surface 0.29 eV (31%) too low and the 3 recombinations 0.28 eV (22%) too high. In rev-vdW-DF2, 29 differences between them of over 0.2 eV (0.87 on average) were 58% off, and 86% had the right sign. So rev-vdW-DF2 missed our pass mark (0.2 eV and 25%, with differences under 50% off and 85% right in sign). RPBE met it. Trends between faces are barely tested. No measured case had a halogen, a precursor or a large ligand, or was on Mo or a silicide.", "That check is of clean faces. Among spectators only two values were checked, water's binding among O on Ru and CO's barrier to burning among O on Rh (with 0.44 of a layer, against the measured 0.5), and the mean absolute error was 0.18 eV (20% of the mean size) in rev-vdW-DF2, 0.33 (37%) in r²SCAN+rVV10, 0.18 (21%) in optB88-vdW and 0.27 (30%) in RPBE. These are too few for a pass.", "A lower arrangement may exist. A fragment that is no step's reactant has seldom had such a start.", "Of 161 random states and tops on covered faces, a search twice as long from another seed found one lower by over 0.1 eV for 29 (18%), by 1.12 eV at most, and only a higher one for 25. It found one for 1 of the 2 that had none.", "In 14 random cases with no spin in the narrower cells, VASP's r²SCAN+rVV10 gave the saddles' heights over their two ends within 0.008 eV of this program's on average (1.0% of their mean size), and 0.04 eV at worst."], "outcome": "The top is a saddle that was converged on DFT's forces, with a negative curvature along its mode. DFT relaxations from its two sides gave the structures before and after it. Those could stop at 0.05 eV/Å, so either may be a shelf and no true minimum.", "top_above_the_free_molecule_eV": {"covered": {"rev-vdW-DF2": -2.07, "optB88-vdW": -1.98, "RPBE": -0.9, "signs": "agree"}, "clean": {"rev-vdW-DF2": -1.98, "r²SCAN+rVV10": -2.25, "optB88-vdW": -1.88, "RPBE": -0.73}}, "rise_of_the_top_from_the_clean_face_eV": {"rev-vdW-DF2": -0.09, "optB88-vdW": -0.11, "RPBE": -0.18, "range": "0.09 eV, 71% of their mean size (0.02 eV without RPBE)", "signs": "agree"}, "in_rev-vdW-DF2": {"apart": {"H*": "H to 3 Co"}, "along_the_path": {"before": {"eV_against_the_top_on_the_structures_mesh": -0.03, "parting_Si10–H13_Å": 1.73, "bonded": "Si to 2 Co; H to 1 Co (×2)"}, "top": {"eV_against_the_top_on_the_structures_mesh": 0.0, "parting_Si10–H13_Å": 1.97, "bonded": "Si to 2 Co; H to 1 Co (×2)"}, "after": {"eV_against_the_top_on_the_structures_mesh": -0.03, "parting_Si10–H13_Å": 2.42, "bonded": "Si to 2 Co; H to 1 Co; H to 2 Co"}}, "at_the_top": {"bonds_to_the_slab_Å": {"Si10–Co(l)": [2.24, 2.3], "H12–Co(l)": [1.54], "H13–Co(l)": [1.56]}, "own_bonds_Å": {"C1–N5": 1.46, "N5–C6": 1.43, "C6–H7": 1.15, "N5–Si10": 1.76, "Si10–H11": 1.5, "Si10–H12": 1.8}, "bader_charge_e": 0.01, "bader_charges_e": {"C1": 0.34, "N5": -1.4, "C6": 0.37, "Si10": 2.0}, "work_function_eV": {"the_layer_alone": 5.01, "with_it": 4.56}, "moment_of_the_cell_μB": {"the_layer_alone": 41.32, "with_it": 39.33}, "wavenumbers_cm-1": "365i 53 58 80 139 163 199 227 254 282 344 383 390 476 636 680 783 831 950 1052 1060 1103 1173 1241 1334 1381 1405 1418 1430 1452 1650 1736 2125 2393 2864 2936 2944 3000 3013", "structure_Å": "C1 0.00 0.00 5.97; H2 0.79 0.72 6.23; H3 -0.47 -0.34 6.91; H4 0.48 -0.88 5.49; N5 -0.99 0.63 5.10; C6 -2.12 -0.20 4.81; H7 -1.87 -1.04 4.07; H8 -2.48 -0.71 5.72; H9 -2.94 0.38 4.36; Si10 -0.39 1.87 4.01; H11 0.16 2.91 4.93; H12 1.21 1.15 3.64; H13 -1.96 2.98 3.54; Co(l) -1.59 2.31 2.17; Co(l) 0.85 1.32 2.15"}}, "notes": ["SiH3N(CH3)2* has no energy on this layer, as no state was found in which both stay whole."], "doubts": ["Some of these results are doubtful; see the notes after them."], "notes_on_the_results": {"doubts": ["H* has a moment, but r²SCAN+rVV10 would make the whole slab a magnet. So that method ran without spin, and its energy includes rev-vdW-DF2's change with spin, of -4.86 eV.", "The top has a moment, but r²SCAN+rVV10 would make the whole slab a magnet. So that method ran without spin, and its energy includes rev-vdW-DF2's change with spin, of -4.32 eV.", "The layer alone has a moment, but r²SCAN+rVV10 would make the whole slab a magnet. So that method ran without spin, and its energy includes rev-vdW-DF2's change with spin, of -4.89 eV."]}, "run_times": ["a search for a fragment's layers with the learned potential PET-MAD (124 atoms): 4,373 s on 16 vCPUs (AMD EPYC).", "anneals by molecular dynamics, and relaxations with a learned potential, and not DFT (120 atoms): 119 s on one shared H100.", "relaxations with a learned potential, and not DFT (120 atoms): 2 s on one shared H100.", "rev-vdW-DF2 relaxation of a slab in our DFT code, 4 runs (120 atoms): 285 to 376 s each on 16 vCPUs (AMD EPYC).", "rev-vdW-DF2 single point on a slab in our DFT code, with a search for lower electronic states, 3 runs (120 to 133 atoms): 228 to 279 s each on 32 vCPUs (AMD EPYC).", "a search for a fragment's poses with the learned potential PET-MAD (133 atoms): 5,667 s on 16 vCPUs (Intel Xeon).", "a search for a step's saddles with the learned potential PET-MAD (133 atoms): 4,643 s on 16 vCPUs (AMD EPYC).", "rev-vdW-DF2 search for a saddle and its ends in our DFT code, with the learned potential PET-MAD choosing the steps (133 atoms): 7,311 s on 16 vCPUs (Intel Xeon).", "r²SCAN+rVV10 single point on a slab in our DFT code, with a search for lower electronic states, 2 runs (120 to 133 atoms): 271 to 289 s each on 16 vCPUs (AMD EPYC).", "rev-vdW-DF2 single point on a slab in our DFT code, with a search for lower electronic states, 3 runs (120 to 133 atoms): 103 to 682 s each on 16 vCPUs (AMD EPYC, Intel Xeon).", "optB88-vdW single point on a slab in our DFT code, with a search for lower electronic states, 2 runs (120 to 133 atoms): 281 to 333 s each on 32 vCPUs (AMD EPYC).", "RPBE single point on a slab in our DFT code, with a search for lower electronic states, 2 runs (120 to 133 atoms): 314 to 1,261 s each on 32 vCPUs (AMD EPYC, Intel Xeon).", "rev-vdW-DF2 force constants of an adsorbate by finite differences in our DFT code, 3 runs (133 atoms): 958 to 2,638 s each on 16 vCPUs (AMD EPYC, Intel Xeon)."]}